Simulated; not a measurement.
{"film": "amorphous InGaZnO₄ (cooled at 3 K/ps)", "defect": "one added H", "method": "Plane-wave PAW DFT in VASP 6.6.1, with the potentials In_d, Ga_d_GW, Zn, O and H, at 450 eV, in a periodic amorphous cell of about 72 metal atoms, made self-consistent at the one k-point (¼, ¼, ¼). Each run begins with a rough one in PBEsol, which in a charged cell gives a BRMIX warning, as it starts from neutral atoms. Every run is a single point at a structure that r²SCAN relaxed in our DFT code, in a cell that a learned potential had quenched. A defect's structure is a minimum from a search about one site. It needn't be the lowest there, nor its charge the stable one. The cell has one defect for about 100 O, and a uniform background cancels any charge. Its O are matched to the perfect film's by the least movement, which also names any vacant site, and a distance from the defect is from the nearest of that site and its H. The O K edge is the absorption of X-rays by one O's 1s electron, in the dipole approximation, as the mean of three polarisations. The cell is made self-consistent, without spin, with a whole 1s electron or half of one taken from that O and from the cell, in the meta-GGA r²SCAN or LAK. With that density held, the empty levels are found at four special k-points. A line's energy is its level, plus the cost in total energy of the whole hole in the same functional, plus one constant for each method, which puts crystalline ZnO's highest peak at 537.6 eV, the median of seven published spectra, which span 1.1 eV. Lines are Gaussians, 1 eV wide at half height, and there are no vibrations or excitations of a second electron. Everything is for 528 to 548 eV. The edge is where the cross-section first reaches 0.25 Mb, the mean energy is weighted by it, and a peak is a maximum that stands out by 3% of the highest. An initial-state shift is the depth of r²SCAN's 1s level with no hole, less the mean in the perfect cell. For that, the levels of the half of the atoms that lie furthest from the defect are aligned with the perfect cell's. The O is the hydroxyl's, or at a vacancy the one within 4 Å whose level the vacancy changes most, up or down. It's compared with the O at the same site of the perfect film. A film's spectrum would be the mean over all its O. The initial-state shifts aren't corrected for the charged defect's periodic images or background. In, Ga and Zn count as bonded to O within 2.65, 2.35 and 2.5 Å, and to H within 2.45, 2.2 and 2.25, and H to O within 1.3.", "film's_making": "The film is modelled by 8 cubic, periodic and stoichiometric cells of 168 atoms, with no surface and no hydrogen of their own. A learned potential cooled each from a melt, at 3 K/ps from 1,900 to 700 K, at no pressure. r²SCAN relaxed the cells to zero pressure, though a cube keeps a shear stress of about 1 GPa, and aged them: it put a vacancy (neutral, and +2) or a proton at each O, or a hydride beside each metal atom, relaxed, undid that and relaxed again, and kept any form that was over 0.04 eV lower with no O–O or metal–metal bond. A wider search can still find lower ones. A sputtered or ALD film isn't made so, and its structure may differ.", "known_errors": "At three sites in r²SCAN with a whole hole, a 3×3×3 mesh in place of the four k-points changed the cross-section by 1% on average, and moved the edge and peaks by at most 0.1 eV, though a faint peak can come or go. No larger cell was tried, and no second code has repeated a spectrum.", "lab_check": "Six measured peaks of crystalline β-Ga₂O₃, In₂O₃ and Mg(OH)₂ were compared with our nearest ones. On the scale that we had fixed beforehand, from the highest peaks of ZnO and MgO, r²SCAN's with a whole hole were 1.0 eV off on average, or 30% of the peaks' spacing, which misses our bar of 15%. That matched different peaks of MgO, so after seeing the spectra we set the scale here on ZnO alone. On it the miss is 0.5 eV (15%) with a whole hole in either functional, which is no fresh test. Half a hole does as well on the oxides, but gives no separate first peak in the hydroxide. The heights weren't checked, and we found no measured spectrum of a film like these or of a defect.", "series": "O K edges: added H atoms in amorphous InGaZnO₄ (cooled at 3 K/ps)", "cell": {"name": "cell 4, site 151", "atoms_with_no_defect": "In24 Ga24 Zn24 O96", "side_Å": 12.76, "film's_density_g/cm³": 5.88}, "charge": "+1", "hydrogen_is": "a hydroxyl", "atoms_within_4_Å_of_the_defect_or_described_below,_by_their_numbers_in_this_cell,_xyz_in_Å": "H 168: 0.00 0.00 0.00; O 106: -0.64 0.75 0.28; O 111: 0.55 -1.29 -0.51; Ga 26: 0.12 -2.26 0.96; Ga 41: -0.54 -1.56 -1.96; In 1: -0.48 2.10 -1.47; In 5: -2.68 0.02 0.00; In 23: -0.39 0.86 2.52; O 164: -0.05 0.03 -2.75; O 102: -0.26 -1.33 2.48; Zn 48: 1.87 0.19 -2.20; O 121: 1.54 1.99 -1.67; O 133: 1.54 1.43 2.35; O 80: -2.37 -1.43 -1.75; O 81: -2.47 0.25 2.21; O 94: -2.49 1.73 -1.48; O 76: -1.07 -3.49 0.18; O 143: 3.30 -0.83 -1.58; O 153: -0.41 3.86 -0.13; O 140: -3.30 -1.99 0.94; O 96: 1.41 -3.39 1.56", "O": "atom 106", "is": "a hydroxyl's O", "neighbours_(and_how_many_O_each_metal_has)": "In at 2.19 Å (6 O), In at 2.21 Å (6 O), In at 2.26 Å (6 O); H at 1.021 Å", "from_the_defect_Å": 1.02, "in_the_perfect_film": "In at 2.06 Å (6 O), In at 2.09 Å (5 O), In at 2.13 Å (6 O)", "moved_from_there_Å": 0.19, "initial-state_shift_in_r²SCAN_eV": 0.39, "of_which_the_change_from_the_perfect_film_eV": 1.1, "absorption_in_the_perfect_film": {"cross-section_in_Mb_at_every_0.5_eV_from_528_eV": {"r²SCAN, whole hole": "0.00 0.00 0.00 0.00 0.02 0.08 0.18 0.34 0.56 0.77 0.85 0.78 0.64 0.54 0.53 0.59 0.69 0.74 0.79 0.84 0.78 0.71 0.66 0.59 0.51 0.44 0.40 0.42 0.44 0.39 0.35 0.32 0.32 0.33 0.34 0.36 0.37 0.36 0.37 0.37 0.36", "r²SCAN, half a hole": "0.00 0.00 0.00 0.02 0.05 0.11 0.21 0.37 0.59 0.79 0.92 0.86 0.67 0.57 0.58 0.66 0.76 0.77 0.85 0.99 1.03 0.95 0.83 0.75 0.65 0.54 0.54 0.57 0.53 0.46 0.41 0.39 0.38 0.39 0.41 0.41 0.40 0.40 0.40 0.39 0.40", "LAK, whole hole": "0.00 0.00 0.00 0.01 0.03 0.08 0.19 0.34 0.56 0.74 0.82 0.76 0.64 0.56 0.53 0.57 0.67 0.71 0.75 0.80 0.76 0.69 0.62 0.54 0.48 0.42 0.39 0.42 0.44 0.40 0.35 0.33 0.32 0.33 0.34 0.36 0.36 0.36 0.37 0.36 0.36"}, "peaks_in_eV_(and_Mb)": {"r²SCAN, whole hole": "533.0 (0.85), 537.5 (0.84), 541.9 (0.44)", "r²SCAN, half a hole": "533.1 (0.93), 537.9 (1.03), 541.5 (0.57)", "LAK, whole hole": "533.0 (0.82), 537.5 (0.80), 541.9 (0.44)"}, "edge_eV": {"r²SCAN, whole hole": 531.24, "r²SCAN, half a hole": 531.14, "LAK, whole hole": 531.23}, "mean_energy_eV": {"r²SCAN, whole hole": 538.38, "r²SCAN, half a hole": 538.49, "LAK, whole hole": 538.39}}, "absorption_with_the_defect": {"cross-section_in_Mb_at_every_0.5_eV_from_528_eV": {"r²SCAN, whole hole": "0.00 0.00 0.00 0.00 0.00 0.00 0.00 0.02 0.08 0.19 0.31 0.45 0.59 0.65 0.59 0.48 0.47 0.49 0.55 0.70 0.94 1.10 1.16 1.29 1.43 1.28 1.07 0.87 0.68 0.49 0.38 0.35 0.32 0.31 0.30 0.31 0.33 0.35 0.37 0.36 0.33", "r²SCAN, half a hole": "0.00 0.00 0.00 0.00 0.00 0.00 0.01 0.04 0.11 0.21 0.36 0.51 0.62 0.68 0.58 0.46 0.40 0.40 0.45 0.58 0.78 1.02 1.05 1.02 1.06 1.10 1.15 1.27 1.43 1.23 0.82 0.57 0.48 0.44 0.41 0.42 0.43 0.46 0.45 0.42 0.38", "LAK, whole hole": "0.00 0.00 0.00 0.00 0.00 0.00 0.00 0.02 0.07 0.16 0.28 0.41 0.55 0.64 0.62 0.52 0.51 0.52 0.53 0.65 0.89 1.09 1.18 1.27 1.36 1.22 1.00 0.83 0.68 0.52 0.40 0.36 0.33 0.32 0.31 0.31 0.32 0.34 0.36 0.36 0.33"}, "peaks_in_eV_(and_Mb)": {"r²SCAN, whole hole": "534.5 (0.65), 540.0 (1.43)", "r²SCAN, half a hole": "534.4 (0.68), 538.8 (1.07), 542.0 (1.43), 546.7 (0.46)", "LAK, whole hole": "534.6 (0.65), 540.0 (1.36)"}, "edge_eV": {"r²SCAN, whole hole": 532.75, "r²SCAN, half a hole": 532.64, "LAK, whole hole": 532.86}, "mean_energy_eV": {"r²SCAN, whole hole": 539.64, "r²SCAN, half a hole": 540.19, "LAK, whole hole": 539.67}}, "change_from_the_perfect_film_eV": {"edge": {"r²SCAN, whole hole": 1.51, "r²SCAN, half a hole": 1.5, "LAK, whole hole": 1.63}, "mean energy": {"r²SCAN, whole hole": 1.25, "r²SCAN, half a hole": 1.71, "LAK, whole hole": 1.28}}, "run_times": ["r²SCAN ground state, with core levels and field gradients, in VASP, 2 runs (168 to 169 atoms): 791 to 926 s each on 16 vCPUs (AMD EPYC).", "r²SCAN single point with a core hole, and its absorption at that density, in VASP, 2 runs (168 to 169 atoms): 1,716 to 2,762 s each on 16 vCPUs (AMD EPYC, Intel Xeon).", "r²SCAN single point with half a core hole, and its absorption at that density, in VASP, 2 runs (168 to 169 atoms): 2,118 to 2,295 s each on 16 vCPUs (AMD EPYC, Intel Xeon).", "LAK single point with a core hole, and its absorption at that density, in VASP, 2 runs (168 to 169 atoms): 1,929 to 2,243 s each on 16 vCPUs (AMD EPYC, Intel Xeon).", "LAK ground state, with core levels and field gradients, in VASP, 2 runs (168 to 169 atoms): 609 to 705 s each on 16 vCPUs (Intel Xeon)."]}